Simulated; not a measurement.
{"formula": "Ce2Ir5B4", "space_group": "Fmmm", "property": "orbital make-up of the electronic states", "method": {"name": "r²SCAN, with Löwdin's projections of the states", "program": "our DFT code", "known_error": "In our tests on 61 crystals, our DFT code and VASP agreed within 0.05 eV on a centre and 1 point on a share nine times in ten, but another choice of orbitals often changes a share by 10 to 60% of itself, and typically moves a centre by 0.1 eV, or by 0.3 for an early metal's d and 0.7 for a metal's p."}, "notes": ["Our DFT code projects the states on free atoms' orbitals, made orthogonal by Löwdin's method, and our own script averages over energy, so counts and shares are approximate.", "A shell's centre is the mean energy of the middle 80% of its filled states, over all its element's atoms, and its marks are the means around their 10% and 90% points. Its count includes its share of the bonds, so a formally empty shell has one too.", "Energies are from the Fermi level, and states are counted down to −12 eV, or −17 for Ce 5d and B 2p. A shell may have gaps between its marks, so its centre is a mean and needn't be a level. Weight in a distant band can pull a mark far out, and the centre too.", "Densities of states are of both spins, and are converged to about 5%, except beside narrow peaks and in dips. Those at the Fermi level are averaged over about 0.1 eV, so beside a steep edge they take in its tail.", "The rest of the states lies in shells that aren't named, such as most elements' outer s, or in no orbital, as between the atoms. Most metals' empty p shells aren't projected on, so their neighbours' counts and shares take in part of that weight.", "The d shell of Ce is wide enough to take in part of the neighbours' states, so its weight in the filled states and at the Fermi level can be too high.", "These states are calculated without spin–orbit coupling, which would split Ce 4f and Ir 5d.", "The remaining notes are on the crystal's structure and ground state.", "r²SCAN leaves the 4f electron of trivalent Ce at the Fermi level, which can make an insulator a metal. A partly filled 4f shell has several states in r²SCAN, and a calculation can end in one that is up to 0.1 eV per atom above the lowest.", "r²SCAN can give a metal moments that are too large, or that the real one lacks, and can choose the wrong order."], "values": {"filled_shells": {"Ce 5d": {"electrons_per_atom": 2.2, "centre_eV": -3.49, "lower_mark_eV": -8.0, "upper_mark_eV": -0.6}, "Ce 4f": {"electrons_per_atom": 1.2, "centre_eV": -0.71, "lower_mark_eV": -3.1, "upper_mark_eV": -0.1}, "Ir 5d": {"electrons_per_atom": 7.8, "centre_eV": -4.2, "lower_mark_eV": -7.4, "upper_mark_eV": -1.9}, "B 2p": {"electrons_per_atom": 2.5, "centre_eV": -4.96, "lower_mark_eV": -7.8, "upper_mark_eV": -1.6}}, "states_at_the_fermi_level_per_eV_per_atom": 0.51, "mean_states_per_eV_per_atom_in_ranges_from_the_fermi_level": {"−1.5 to 0 eV": 0.36, "−0.3 to 0 eV": 0.38, "0 to 0.3 eV": 0.56, "0 to 1.5 eV": 1.65}, "shares_at_the_fermi_level_percent": {"Ce 4f": 60, "Ce 5d": 15, "Ir 5d": 13, "B 2p": 7, "the rest": 5}, "states_at_the_fermi_level_per_eV_per_atom_of_its_element": {"Ce 5d": 0.42, "Ce 4f": 1.67, "Ir 5d": 0.15, "B 2p": 0.095}}, "structure": {"cell": {"a": 5.523, "b": 9.952, "c": 11.325}, "sites": [["Ce", "8i", 0, 0, 0.3614], ["Ir", "4a", 0, 0, 0], ["Ir", "8e", 0.25, 0.25, 0], ["Ir", "8f", 0.25, 0.25, 0.25], ["B", "16m", 0, 0.1586, 0.1317]], "relaxed_in": "r²SCAN", "starting_structure": "a calculated one from the Alexandria database"}, "ground_state": {"method": "r²SCAN", "program": "our DFT code", "energy_above_hull_meV_per_atom": 0, "magnetic_order": "ferromagnetic"}, "notes_on_the_results": {"notes": ["Within 1.5 eV of the Fermi level the density of states, per eV and atom and averaged over about 0.1 eV, is highest (2.89) at +1.10 eV. Within 1.5 eV of the Fermi level it is lowest (0.14) at −0.80 eV."]}, "run_times": {"this_property": ["Our DFT code, r²SCAN single point with density of states (11 atoms, 8×8×8 k-mesh, 15×15×15 k-mesh for the density of states, spin-polarised): 64 s on 16 vCPUs (AMD EPYC)."]}}